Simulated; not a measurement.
{"formula": "K3NaSe4", "space_group": "Immm", "property": "electric field gradients and quadrupole couplings", "method": {"name": "r²SCAN+rVV10", "program": "dft", "known_error": "In our tests on 74 crystals, 83 quadrupole couplings of various elements lay typically 10% from the measured ones, and within 25% four times in five, though small ones can be far off."}, "notes": ["The gradients are for atoms at rest. Vzz is the tensor's principal value of largest size. A coupling is the size of eQVzz/h, for the isotope's tabulated quadrupole moment Q (Stone, IAEA, INDC(NDS)-0833, 2021). A site's number counts its element's sites in the structure's order."], "caution": "The crystal's structure or ground state is in some doubt; see the notes after the results.", "values": {"sites": {"K1": {"Vzz_1e21_V_per_m2": 1.34, "asymmetry": 0.08, "isotope": "39K", "quadrupole_coupling_size_MHz": 1.95, "highest_NQR_line_MHz": 0.979}, "K2": {"Vzz_1e21_V_per_m2": 0.44, "asymmetry": 0.45, "isotope": "39K", "quadrupole_coupling_size_MHz": 0.646, "highest_NQR_line_MHz": 0.334}, "Na": {"Vzz_1e21_V_per_m2": 2.07, "asymmetry": 0.14, "Vzz_axis": "along a", "isotope": "23Na", "quadrupole_coupling_size_MHz": 5.2, "highest_NQR_line_MHz": 2.61}, "Se": {"Vzz_1e21_V_per_m2": 62.3, "asymmetry": 0.04}}}, "structure": {"cell": {"a": 4.853, "b": 5.939, "c": 17.832}, "sites": [["K", "2a", 0, 0, 0], ["K", "4j", 0.5, 0, 0.2966], ["Na", "2c", 0.5, 0.5, 0], ["Se", "8l", 0, 0.2982, 0.3758]], "relaxed_in": "r²SCAN+rVV10", "starting_structure": "a calculated one from the Alexandria database"}, "ground_state": {"method": "r²SCAN+rVV10", "program": "dft", "energy_above_hull_meV_per_atom": 61, "magnetic_order": "none"}, "notes_on_the_results": {"notes": ["The remaining notes are on the crystal's structure and ground state.", "At its size, the gap in r²SCAN+rVV10 is typically 20 to 40% too narrow, by our tests, and can be under half the real one."]}, "run_times": {"this_property": ["r²SCAN+rVV10 single point with electric field gradients (8 atoms, 200 k-points): 12 s on 4 vCPUs (AMD EPYC)."]}}